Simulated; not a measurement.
{"formula": "CaYbBr4", "space_group": "Cmmm", "property": "spin–orbit splittings at the band edges", "method": {"name": "r²SCAN with spin–orbit coupling", "program": "dft", "known_error": "In our tests on 11 semiconductors with no atom heavier than tellurium, r²SCAN's split-off energies were typically 5% under the measured ones (in Carrier and Wei, arXiv:cond-mat/0403409), while its gaps are usually too narrow, and its spin splittings have had only one test against measurement (Sakano et al., arXiv:1205.3005)."}, "notes": ["The bands, and so the gap, were made self-consistent with spin–orbit coupling, with no atom moved.", "The crystal has an inversion, which with time reversal keeps every level twofold, so no band's spins are split.", "The remaining notes are on the crystal's structure and ground state.", "r²SCAN binds trivalent Yb too weakly, by about 0.6 eV for each Yb atom beyond its usual error, and divalent YbCl₂ by 0.4, in our tests against measurement.", "r²SCAN puts ytterbium's filled 4f states too high, so the real gap may be much wider than r²SCAN's.", "With spin–orbit coupling a gap in r²SCAN+rVV10 is usually too narrow, so it needn't be nearer the real one than the gap without."], "caution": "The crystal's structure or ground state is in some doubt; see the notes after the results.", "values": {"r²SCAN_gap_without_the_coupling_eV": 1.08, "r²SCAN_gap_with_the_coupling_eV": 0.54, "valence_top_at": "Γ", "conduction_bottom_at": "Γ", "valence_spin_splitting_meV": 0, "valence_spin_splitting_coefficient_α_eV_Å": 0, "conduction_spin_splitting_meV": 0, "conduction_spin_splitting_coefficient_α_eV_Å": 0}, "structure": {"cell": {"a": 9.579, "b": 9.564, "c": 4.309}, "sites": [["Ca", "2a", 0, 0, 0], ["Yb", "2c", 0.5, 0, 0.5], ["Br", "4g", 0.3009, 0, 0], ["Br", "4j", 0, 0.1995, 0.5]], "relaxed_in": "r²SCAN+rVV10", "starting_structure": "a calculated one from the Open Quantum Materials Database"}, "ground_state": {"method": "r²SCAN+rVV10", "program": "dft", "energy_above_hull_meV_per_atom": 18, "magnetic_order": "none"}, "notes_on_the_results": {"notes": ["Without the coupling, neither edge is a threefold level that lies clear of the other bands, so no split-off energy is given.", "The remaining notes are on the crystal's structure and ground state.", "Another structure of this formula, one from OQMD in space group C2/m, lies 17 meV per atom below the crystal."]}, "run_times": {"this_property": ["r²SCAN single point, 2 runs (6 atoms): 3 s (48 k-points) and 6 s (192 k-points) on 4 vCPUs (AMD EPYC).", "r²SCAN single point with band energies, 2 runs (6 atoms, 48 k-points): 4 s (bands at 4 k-points) and 6 s (bands at 68 k-points) on 4 vCPUs (AMD EPYC).", "r²SCAN+SOC single point with band energies (6 atoms, 48 k-points, with a search for the band edges over many further k-points): 5 s on 16 vCPUs (AMD EPYC).", "Together these used 2.6 vCPU-minutes."]}}